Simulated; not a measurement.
{"formula": "SrAu2", "space_group": "Imma", "property": "Raman spectrum", "method": {"name": "harmonic modes at Γ, from force constants by perturbation theory in r²SCAN", "program": "The DFT code, with our own scripts for the modes and their symmetries", "known_error": "In our tests on 8 metals, half of 23 measured Raman lines were met within 2.1%, but three were 13 to 15% off."}, "notes": ["The lines' areas aren't calculated.", "The k-points can move a metal's low modes far: in our tests a denser mesh raised one by half in one metal, and made a large imaginary one real in another.", "The values leave out spin–orbit coupling."], "caution": "Some of these results are doubtful; see the notes after them.", "values": {"lines_allowed_by_symmetry": 9, "strongest_line_cm-1": null, "strongest_line_percent_of_area": null, "strongest_line_efficiency_1e-9_per_cm_per_sr": null, "total_efficiency_1e-9_per_cm_per_sr": null, "lines": [{"frequency_cm-1": 38, "symmetry": "Ag", "kinetic_energy_and_motion": "Au 87%"}, {"frequency_cm-1": 46, "symmetry": "B1g", "kinetic_energy_and_motion": "Au 100%"}, {"frequency_cm-1": 49, "symmetry": "B3g", "kinetic_energy_and_motion": "Au 100%"}, {"frequency_cm-1": 95, "symmetry": "B3g", "kinetic_energy_and_motion": "Au 89%"}, {"frequency_cm-1": 99, "symmetry": "B2g", "kinetic_energy_and_motion": "Sr 88%"}, {"frequency_cm-1": 110, "symmetry": "Ag", "kinetic_energy_and_motion": "Sr 86%"}, {"frequency_cm-1": 116, "symmetry": "Ag", "kinetic_energy_and_motion": "Au 99%"}, {"frequency_cm-1": 117, "symmetry": "B2g", "kinetic_energy_and_motion": "Au 88%"}, {"frequency_cm-1": 140, "symmetry": "B3g", "kinetic_energy_and_motion": "Sr 89%"}], "optical_modes_by_where_symmetry_allows_them": {"Raman": "3Ag + B1g + 2B2g + 3B3g", "infrared": "2B1u + 2B2u + B3u", "neither Raman nor infrared": "Au"}}, "structure": {"cell": {"a": 4.761, "b": 7.549, "c": 8.247}, "sites": [["Sr", "4e", 0, 0.25, 0.0365], ["Au", "8h", 0, 0.0418, 0.6638]], "relaxed_in": "r²SCAN", "starting_structure": "a measured one from the Crystallography Open Database"}, "ground_state": {"method": "r²SCAN", "program": "dft", "energy_above_hull_meV_per_atom": 0, "magnetic_order": "none"}, "notes_on_the_results": {"notes": ["In r²SCAN the crystal has no gap, so any laser would be in resonance.", "A separate calculation of its harmonic spectrum, by frozen waves, found no imaginary mode at its own wavevectors."]}, "run_times": {"this_property": ["r²SCAN DFPT Γ-point phonons with their ground state (6 atoms, 576 k-points): 4.8 min on 16 vCPUs (Intel Xeon)."]}}